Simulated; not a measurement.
{"material": "amorphous Ge₁₉Se₄₄Te₃₇", "family": "infrared chalcogenide glasses", "design": {"base": "Se", "second": "Te", "second_percent": 37, "third": "Ge", "third_percent": 19, "fourth": null, "fourth_percent": 0}, "nominal_atomic_percent": {"Ge": 19.0, "Se": 44.0, "Te": 37.0}, "method": "One cell of this glass, which learned potentials quenched from the melt and DFT then relaxed. One cell's values scatter about the glass's. The melts were cooled under a load, which was chosen to bring six trial glasses near their measured densities. So fast a quench leaves more disorder than a real glass has, and the composition may really crystallise or unmix. VASP then calculated the cells in r²SCAN+rVV10 at one k-point, without spin. A cell counts as relaxed if no force is over 0.15 eV/Å. A learned potential proposes how the ions follow a strain or a field, and directions in which it slides are pinned. That can leave one cell's modulus a fifth too high. The moduli are Voigt's averages, an upper bound. Neighbours are counted within 0.4 Å of the sum of their covalent radii but not across four-membered rings, and their means are over the atoms. The mean bond length averages each kind of bond's median. The formation energy is from the elements' crystals and molecules, whose runs had their own cutoff and k-meshes, with no correction. The electrons' responses are plain r²SCAN's. The spectrum is of independent electrons on a finer mesh, with the empty bands raised by HSE06's shift. Tauc's line is fitted where α is 100,000 to 400,000 per cm. The index is at 1550 nm, from that spectrum alone. The index leaves out the defects' absorption, below the Tauc gap or under 0.25 eV in r²SCAN. A nearly gapless cell's index can be a fifth from the others'.", "check_against_measurements": {"summary": "Against measurements on chalcogenide films and glasses, this method's mean error, and its root-mean-square error in a change, were: density 3% low and 4% (32 cases, and 1 with no value); Young's modulus 14% low and 20% (32 cases); index 7% high and 11% (18 cases); dielectric constant κ 4% high and 24% (8 cases, and 2 with no value); Tauc gap 22% low and 29% (27 cases). Over amorphous materials of all sorts, they were 1% high and 2% for 50 bond lengths, and 1% high and 13% for 53 coordination numbers. Between like materials the Tauc gap did no better than predicting no change. There were too few cases to judge dielectric constant κ. No formation energy or thermal conductivity was compared.", "properties": {"density": {"bar": "met", "least_change_taken_as_resolved": "10%"}, "Young's modulus": {"bar": "missed, with an error in a change of 20%, against a bar of 13% and 44% for predicting no change", "least_change_taken_as_resolved": "22%"}, "refractive index": {"bar": "missed, with an error in a change of 11%, against a bar of 3.5% and 22% for predicting no change", "least_change_taken_as_resolved": "13%"}, "mean bond length": {"bar": "missed, with an error in a change of 2.7% among films, against a bar of 2% and 22% for predicting no change", "least_change_taken_as_resolved": "4%"}, "mean coordination number": {"bar": "missed, with an error in a change of 13% (15% among films), against a bar of 10% and 69% for predicting no change", "least_change_taken_as_resolved": "17%"}}, "failed": {"Tauc gap, between like materials": "an error in a change of 29%, against a bar of 9% and 24% for predicting no change"}}, "atoms_in_the_cell": {"Ge": 19, "Se": 44, "Te": 37}, "density_g_per_cm3": 4.815, "youngs_modulus_gpa": 18.114, "mean_coordination": 2.54, "mean_bond_length_angstrom": 2.547, "formation_energy_ev_per_atom": -0.06, "static_dielectric_constant": 17.67, "refractive_index": 3.267, "tauc_gap_ev": 1.065, "bulk_modulus_gpa": 12.995, "shear_modulus_gpa": 7.145, "electronic_dielectric_constant": 9.762, "hse06_gap_between_levels_at_gamma_ev": 1.227, "failures": [], "structure_from_the_learned_potential": {"cubic_cell_side_angstrom": 14.813, "positions_angstrom": {"Ge": [[10.212, 7.352, 6.726], [3.046, 7.954, 10.513], [1.573, 7.054, 5.769], [2.143, 9.483, 2.901], [3.621, 13.895, 12.817], [5.442, 13.708, 8.388], [12.17, 10.725, 6.868], [10.981, 8.664, 0.906], [14.717, 12.945, 5.635], [7.771, 5.618, 13.385], [13.375, 5.67, 7.183], [3.8, 3.209, 2.604], [0.323, 3.622, 5.982], [14.308, 9.877, 0.378], [8.861, 9.279, 13.602], [0.394, 8.265, 12.774], [3.146, 11.411, 10.088], [10.499, 5.072, 0.894], [2.72, 2.536, 14.022]], "Se": [[12.352, 10.442, 1.592], [7.196, 13.788, 6.794], [11.344, 6.031, 8.332], [11.052, 8.398, 13.366], [11.115, 3.029, 1.945], [8.138, 5.368, 0.904], [5.005, 10.797, 11.418], [6.561, 13.941, 10.538], [14.601, 7.538, 0.169], [3.755, 0.428, 7.756], [4.551, 1.472, 3.997], [14.369, 10.497, 12.906], [2.718, 10.842, 4.847], [12.918, 12.651, 4.027], [2.484, 0.202, 14.609], [8.703, 8.522, 8.137], [3.47, 8.328, 6.159], [11.499, 6.775, 2.228], [1.223, 11.09, 1.413], [8.006, 12.99, 3.575], [4.698, 3.172, 0.396], [4.103, 11.81, 7.93], [2.712, 2.62, 11.749], [5.127, 0.614, 11.645], [0.97, 1.443, 5.469], [8.915, 6.013, 5.222], [1.928, 13.073, 4.393], [14.111, 7.01, 11.145], [4.354, 8.862, 2.056], [2.758, 8.105, 12.868], [2.351, 4.798, 5.839], [8.42, 1.648, 9.131], [5.605, 4.953, 12.668], [8.744, 9.419, 1.183], [14.301, 3.72, 8.191], [13.381, 4.894, 4.923], [4.775, 5.275, 3.324], [13.333, 14.059, 13.574], [7.256, 7.837, 12.704], [1.587, 9.658, 9.657], [8.45, 11.185, 12.3], [14.547, 10.798, 6.569], [14.789, 7.517, 7.509], [1.021, 3.913, 0.138]], "Te": [[5.152, 6.581, 7.635], [8.853, 3.41, 7.354], [10.827, 0.271, 9.552], [4.783, 2.708, 7.828], [6.326, 2.688, 5.502], [11.679, 8.762, 5.209], [9.33, 0.13, 12.727], [6.671, 3.449, 10.844], [13.118, 13.12, 9.701], [7.132, 7.741, 4.554], [4.669, 11.939, 14.153], [12.355, 0.05, 2.87], [12.708, 2.088, 10.679], [9.4, 4.059, 12.034], [8.925, 12.399, 8.179], [10.598, 12.546, 13.053], [0.572, 7.493, 3.407], [5.397, 8.642, 9.727], [2.719, 5.552, 9.623], [5.637, 11.932, 3.611], [11.672, 10.769, 9.444], [12.672, 1.852, 13.405], [7.424, 5.559, 9.148], [4.215, 6.524, 1.13], [0.832, 4.847, 11.59], [10.877, 12.83, 6.042], [7.79, 9.958, 6.237], [1.191, 2.859, 2.457], [14.379, 14.737, 1.029], [10.442, 1.577, 5.717], [1.777, 13.332, 11.102], [9.143, 2.221, 3.413], [14.287, 0.081, 7.265], [4.41, 13.541, 1.755], [11.788, 4.91, 13.453], [7.845, 0.397, 0.272], [8.787, 12.776, 1.189]]}}, "structure_relaxed_by_dft": {"cubic_cell_side_angstrom": 14.892, "positions_angstrom": {"Ge": [[10.094, 7.552, 6.651], [2.867, 7.888, 10.495], [1.664, 7.106, 5.788], [2.256, 9.528, 3.022], [3.712, 13.983, 12.683], [5.365, 13.609, 8.335], [12.179, 10.937, 6.417], [11.149, 8.601, 1.069], [0.06, 13.107, 5.479], [7.305, 5.822, 13.814], [13.476, 5.664, 6.923], [4.151, 3.013, 2.566], [0.547, 3.578, 5.925], [14.46, 9.895, 0.504], [9.035, 9.316, 13.836], [0.245, 8.305, 12.859], [3.026, 11.363, 10.095], [10.179, 5.077, 0.974], [3.079, 2.375, 14.12]], "Se": [[12.553, 10.341, 1.864], [6.923, 13.626, 6.53], [11.426, 6.112, 8.024], [11.255, 8.538, 13.599], [10.662, 2.879, 1.759], [7.845, 5.512, 1.217], [4.936, 10.757, 11.366], [6.577, 13.762, 10.418], [14.68, 7.555, 0.194], [3.813, 0.411, 7.775], [5.238, 1.47, 4.027], [14.4, 10.571, 13.103], [2.798, 10.887, 4.962], [13.153, 13.144, 3.806], [2.503, 0.075, 14.509], [8.993, 8.728, 8.403], [3.444, 8.53, 6.296], [11.567, 6.556, 2.228], [1.309, 11.123, 1.504], [8.393, 12.633, 3.695], [5.15, 2.553, 0.421], [3.922, 11.758, 7.933], [3.074, 2.657, 11.826], [5.225, 0.535, 11.457], [1.294, 1.486, 5.286], [8.554, 6.266, 5.386], [2.149, 13.254, 4.419], [13.878, 6.942, 11.373], [4.397, 8.799, 2.053], [2.602, 8.042, 12.858], [2.521, 4.898, 6.026], [8.25, 1.469, 9.121], [5.023, 5.525, 13.193], [8.927, 9.38, 1.338], [14.263, 3.686, 8.015], [13.774, 4.85, 4.687], [4.812, 5.224, 3.14], [13.382, 14.434, 13.575], [7.291, 8.021, 12.942], [1.435, 9.636, 9.667], [8.719, 11.164, 12.425], [14.53, 10.825, 5.999], [14.76, 7.584, 7.331], [1.615, 3.911, 0.213]], "Te": [[5.559, 6.144, 8.059], [9.32, 3.431, 7.847], [10.496, 0.384, 9.943], [5.108, 2.546, 8.041], [6.575, 2.965, 5.611], [11.36, 8.961, 4.939], [9.323, 14.876, 12.653], [5.582, 4.027, 11.107], [13.784, 12.76, 9.391], [6.245, 7.511, 5.708], [4.973, 12.046, 13.903], [12.687, 0.633, 2.917], [12.422, 2.348, 10.736], [8.63, 3.972, 12.393], [9.03, 12.663, 7.872], [10.819, 12.635, 13.114], [0.69, 7.487, 3.431], [5.314, 8.451, 9.882], [2.182, 5.563, 9.566], [6.249, 11.706, 2.618], [11.582, 11.011, 8.986], [12.451, 2.06, 13.429], [7.751, 5.493, 9.886], [3.749, 6.529, 1.142], [0.565, 4.93, 11.684], [11.03, 13.192, 5.684], [7.614, 10.332, 6.982], [1.531, 2.649, 2.581], [14.508, 0.339, 0.901], [10.794, 2.184, 5.805], [1.734, 13.299, 11.186], [8.99, 2.264, 3.699], [14.292, 14.684, 7.46], [5.388, 13.935, 1.263], [11.092, 4.963, 13.41], [8.06, 0.197, 0.662], [9.528, 12.917, 1.405]]}}, "run_times": ["melt and quench on a learned NEP in LAMMPS, and an anneal on PET-MAD-S 1.6, 6 runs (100 atoms): 1,339 to 1,713 s each on 4 vCPUs (AMD EPYC).", "r²SCAN+rVV10 relaxation in VASP, 6 runs (100 atoms): 998 to 3,661 s each on 16 vCPUs (AMD EPYC).", "r²SCAN response to a field in VASP, 2 runs (100 atoms): 1,193 to 3,209 s each on 16 vCPUs (AMD EPYC, Intel Xeon).", "r²SCAN+rVV10 force constants in VASP, 2 runs (100 atoms): 819 to 912 s each on 16 vCPUs (AMD EPYC).", "r²SCAN+rVV10 elastic constants in VASP, 6 runs (100 atoms): 1,019 to 1,653 s each on 16 vCPUs (AMD EPYC).", "HSE06 levels in VASP, 4 runs (100 atoms): 200 to 627 s each on 16 vCPUs (AMD EPYC, Intel Xeon).", "r²SCAN optical spectrum in VASP, 4 runs (100 atoms): 1,043 to 1,578 s each on 16 vCPUs (AMD EPYC).", "r²SCAN response to a field in VASP, with no result, 2 runs: 166 to 12,032 s each on 16 vCPUs (AMD EPYC)."]}